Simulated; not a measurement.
{"formula": "ScNbO4", "space_group": "Pnc2", "property": "point defect", "of": {"defect": "Mg on Sc's site"}, "method": {"name": "DD-RSH-CAM supercell at one k-point, with the atoms held where r²SCAN left them after a search in PBEsol, and corrected for its size", "program": "VASP 6.6.1, with our DFT code for the band gap and the permittivities, and pydefect 0.10.1 for the correction", "known_error": "Four deep acceptors' levels were 0.4 to 1.2 eV deeper than measured."}, "notes": ["Charges from +3 to −1 were calculated, in a supercell of 96 atoms whose images lie 11.2 Å apart. There, at one mean-value k-point, away from Γ, VASP relaxed 15 defect structures with PBEsol, and then, with r²SCAN, the best at each charge that the defect held. A relaxation stops, often at its first step in the second functional, once it is predicted to gain under 4 meV more in the first or 8 meV in the second, and that gain is counted. One that runs out of steps may have up to 50 meV left. The size correction (after Kumagai and Oba) uses a static permittivity of 18 to 29 by axis.", "The remaining notes are on the crystal's structure and ground state.", "In a wide-gap oxide of Ti, V, Nb, Ta, Mo or W, the gap in r²SCAN is typically 0 to 15% below the measured edge of absorption, by our tests."], "caution": "Some of these results are doubtful; see the notes after them.", "structure": {"cell": {"a": 5.104, "b": 4.813, "c": 5.705}, "sites": [["Sc", "2a", 0, 0, 0], ["Nb", "2b", 0.5, 0, 0.3667], ["O", "4c", 0.189, 0.2115, 0.2853], ["O", "4c", 0.337, 0.7397, 0.5658]], "relaxed_in": "r²SCAN", "starting_structure": "a calculated one from the Alexandria database"}, "values": {"stable_charges": null, "transition_levels": null}, "ground_state": {"method": "r²SCAN", "program": "our DFT code", "energy_above_hull_meV_per_atom": 14, "magnetic_order": "none"}, "notes_on_the_results": {"notes": ["VASP then ran DD-RSH-CAM on five of the defect's structures and on the perfect cell, with the atoms held. Those are the states that were stable in r²SCAN or might become so, and the hybrid hasn't tested any other charge. The valence-band top is the perfect cell's highest level, moved by r²SCAN's step from its k-point to the true top, and the gap of 5.9 eV is DD-RSH-CAM's by our DFT code. DD-RSH-CAM's share of exact exchange falls from 100% at short range to 20% at long range, which is the inverse of the crystal's electronic permittivity, and is half way between at 0.3 Å. Where a band edge is made of d levels whose shell isn't full, DD-RSH-CAM's gap can be far too wide: by 1 to 3 eV in the monoxides from MnO to NiO (Liu et al., 2020, J. Phys.: Condens. Matter 32, 015502). In our tests it is 0.7 eV too wide in TiO₂, whose shell is empty, and in LiCoO₂, whose cobalt has no moment, it is 6.5 eV where HSE06 gives 4.2.", "Its levels in DD-RSH-CAM aren't settled, since not every run finished soundly.", "Counting from the valence-band top, the study from r²SCAN's energies, in HSE06's gap of 4.9 eV, has (+2/+1) at 0.83 eV; (+1/0) at 0.92 eV; (0/−1) at 1.00 eV. That puts (+2/+1) 4.09 eV, (+1/0) 4.00 eV and (0/−1) 3.91 eV below HSE06's conduction-band bottom.", "These further numbers aren't settled. By DD-RSH-CAM's own states, at +2, +1, 0 and −1, (+2/+1) lies 1.51 eV above the valence-band top, (+1/0) lies 1.56 eV above the valence-band top and (0/−1) lies 1.88 eV above the valence-band top.", "The remaining notes are on the crystal's structure and ground state.", "The crystal lies 14 meV per atom above another structure of this formula, one from the Materials Project in space group P2/c."]}, "run_times": {"this_property": ["Our DFT code, r²SCAN DFPT permittivity and Born charges with their ground state (12 atoms, 72 k-points, further k-points of its own for the field's response): 11 s on 16 vCPUs (AMD EPYC).", "Our DFT code, RPA@r²SCAN dielectric matrix at one q-point with its ground state (12 atoms, 4 k-points, 1,258 empty bands, 150 eV screening cutoff): 29 s on 16 vCPUs (AMD EPYC).", "Our DFT code, DD-RSH-CAM single point (12 atoms, 36 k-points): 24 s on 16 vCPUs (Intel Xeon).", "Our DFT code, DD-RSH-CAM's screened stand-in single point with band energies (12 atoms, 36 k-points, bands at 2 k-points): 29 s on 16 vCPUs (AMD EPYC).", "Our DFT code, r²SCAN single point (12 atoms, 72 k-points): 8 s on 4 vCPUs (AMD EPYC).", "Our DFT code, HSE06 single point with band energies (12 atoms, 36 k-points, bands at 2 k-points): 35 s on 16 vCPUs (AMD EPYC).", "Our DFT code, r²SCAN single point with band energies (12 atoms, 128 k-points, bands at 4 k-points): 10 s on 4 vCPUs (AMD EPYC).", "Our DFT code, r²SCAN DFPT Γ-point phonons, permittivity and Born charges with their ground state (12 atoms, 72 k-points, further k-points of its own for the field's response): 21 s on 16 vCPUs (AMD EPYC).", "pydefect, finite-size charge corrections, 19 runs: 2 to 4 s each on 4 vCPUs (AMD EPYC), summing to 46 s.", "Its runs, timed or not, include those on the perfect crystal, and the semilocal search for the defect's structures."]}}